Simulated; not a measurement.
{"formula": "NaInTe", "space_group": "Cmcm", "property": "refractive index and optical absorption", "method": {"name": "r²SCAN+rVV10 by independent particles, moved to HSE06's gap, without excitons, local fields, phonons or spin–orbit coupling", "program": "dft", "known_error": "In our tests on 54 crystals with direct gaps over 1.2 eV, it missed the refractive index measured below the gap by 3% on average, while Abbe numbers were about a quarter too high, and absorption near the edge was often only half the measured."}, "notes": ["If p, d or f levels of Te form a band edge, spin–orbit coupling mixes them, which can shrink the spread between polarisations.", "Coordinates of k are in the reciprocal axes of the conventional cell."], "caution": "Some of these results are doubtful; see the notes after them.", "structure": {"cell": {"a": 4.196, "b": 17.653, "c": 5.079}, "sites": [["Na", "4c", 0, 0.1717, 0.25], ["In", "4c", 0, 0.966, 0.25], ["Te", "4c", 0, 0.3512, 0.25]], "relaxed_in": "r²SCAN+rVV10", "starting_structure": "a calculated one from the Alexandria database"}, "values": {"refractive_index_at_long_wavelengths": 3.63, "electronic_permittivity": 14.4, "refractive_index_at_589_nm": 2.7, "refractive_index_at_589_nm_by_polarisation": {"along a": 3.27, "along b": 3.31, "along c": 1.5}, "birefringence_at_long_wavelengths": 2.418, "birefringence_at_589_nm": 1.809, "abbe_number": null, "onset_of_direct_absorption_at_1_per_μm_eV": 0.47, "onset_above_band_gap_eV": 0.11, "onset_of_direct_absorption_at_10_per_μm_eV": 1.11, "direct_absorption_at_589_nm_per_μm": 8.8, "efficiency_of_an_ideal_solar_cell_0.5_μm_thick_by_direct_absorption_percent": 7.6}, "ground_state": {"method": "r²SCAN+rVV10", "program": "dft", "energy_above_hull_meV_per_atom": 7, "magnetic_order": "none"}, "notes_on_the_results": {"notes": ["Every transition is moved up by 0.20 eV, which makes the least direct gap 0.46 eV, as in HSE06. The band gap in HSE06 is 0.36 eV, and without phonons nothing is absorbed between the two.", "The transition across r²SCAN+rVV10's least direct gap, at the zone-boundary point k = (0, 1, 0), is allowed: its Kane energy 2|p|²/m is 1.26 eV, as a mean over polarisations (0.00 along a, 0.00 along b and 3.8 along c). Another strong transition lies only 0.09 eV higher, and isn't counted.", "Some polarisation reaches 1 per μm at 0.46 eV, and at 2.07 eV all of them do, a spread of 1.61 eV. By axis, it is first reached at 2.07 eV along a, 1.70 eV along b and 0.46 eV along c.", "Up to 7 eV, the mean ε₂, smoothed by 0.1 eV, has peaks of 12 at 0.7 eV and 15 at 4.2 eV.", "Light of 589 nm lies above the direct gap, so the index there is the real part of a complex one, which we haven't tested and which can change fast with the wavelength. The mean index rises by 0.5275 from 656 to 486 nm, for an Abbe number of 3.2, which doesn't count, since the crystal absorbs at or near those wavelengths.", "The mean indices, the absorption, its onsets and the efficiency are from n and k averaged over the three principal polarisations, whose permittivities are the eigenvalues of the complex tensor. The electronic permittivity is the mean of those eigenvalues in the static limit, and so needn't be the mean index squared. At 589 nm the three polarisations have indices of 1.50, 3.27 and 3.31, and coefficients 4πk/λ of 22, 1.1 and 3.3 per μm. Where the polarisations differ much, a real film or powder can be far from their mean, depending on its grains' size and orientation.", "Sunlight (AM1.5G) offers 67.4 mA/cm² above the band gap of 0.36 eV, of which a film 500 nm thick on a mirror, with no reflection at its front, absorbs 66.7 by direct transitions. With only the radiative loss of a perfect absorber with that gap, a film's efficiency would be 7.6%.", "Spin–orbit coupling, which is left out, narrows the least direct gap by 0.05 eV, and may move the onsets by as much.", "The onsets share the error of HSE06's gap. In our tests on 27 semiconductors to which it gave under 1 eV, HSE06 missed the measured gap by 0.2 eV on average.", "The remaining notes are on the crystal's structure and ground state.", "The crystal's relaxation began in space group P2_1/m with 6 atoms in the primitive cell, and ended within 0.03 Å of the higher symmetry of space group Cmcm.", "In r²SCAN+rVV10, a gap as narrow as this crystal's is often half the real one, or less."]}, "run_times": {"this_property": ["HSE06 single point with band energies, 2 runs (6 atoms, 84 k-points): 21 s (bands at 5 k-points) and 24 s (bands at 4 k-points) on 16 vCPUs (Intel Xeon).", "r²SCAN+rVV10 single point with independent-particle optics (6 atoms, 192 k-points, 96-point k-mesh for the optics, 72 bands, k·p interpolation between the k-points): 1.9 min on 4 vCPUs (Intel Xeon).", "r²SCAN+rVV10 single point with independent-particle optics (6 atoms, 192 k-points, 1 k-point for the optics, 9 empty bands): 50 s on 4 vCPUs (Intel Xeon).", "Together these used 23 vCPU-minutes."]}}